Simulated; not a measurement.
{"step": "Zr(C2H5)F3* + H* → ZrF3* + C2H6*", "face": "D0₂₃-ZrAl₃(110)", "about": "Part of a network of reactions for the thermal atomic layer deposition of ZrAl3 on itself. The slab was cut from the crystal at rev-vdW-DF2's lattice (a = 4.007, c = 17.296 Å), and is 8.6 Å thick, with its lowest 57% of atoms held and Al outermost. In rev-vdW-DF2 it had the lowest surface energy of 26 endings of 5 low-index faces that aren't polar, each in its smallest cell, at chemical potentials midway between those of the film's equilibria with its two neighbouring solids. In rev-vdW-DF2's tests of this slab with Cl, CO and an adatom, a finer k-mesh than the energies' moved an energy of adsorption by up to 0.03 eV (1.9%), a wider cell (where the site was the same) by 0.01 eV (0.7%), and more held layers by 0.05 eV (3.6%), where the percentages are of those energies' mean size. The film is taken to be this form of the crystal, though it may grow in another, or be amorphous.", "method": "Plane-wave PAW DFT in our DFT code. rev-vdW-DF2 made the structures and vibrations, from starts that learned potentials proposed, and r²SCAN+rVV10, optB88-vdW and RPBE are single points on those structures. optB88-vdW is close kin to rev-vdW-DF2, so their agreement shows little, and RPBE has no dispersion, so it binds large fragments too weakly. A star marks what is adsorbed. Each fragment is alone in its cell on a clean face, where a film that grows is crowded and rough. Energies are electronic, with no zero-point energy unless they say so. The slab is Al66Zr18, with its lowest 48 atoms held, in a cell of 1.47 nm² by 27.5 Å, with a dipole correction. Its k-mesh is 2×2 shifted for structures and 3×3 shifted for energies, which are extrapolated from a Gaussian smearing of 0.2 eV. Each energy had a search for lower electronic states. rev-vdW-DF2's also tested for a magnet, and the other methods have spin only where it found one. Wavenumbers are with the slab held still, so by the reduced mass the stretch of a bond to one of its atoms is too low, by up to about half where that atom is much the lighter. Reactants and products are each at their lowest found, and apart, from runs that aren't among those timed here. Atoms count as bonded within 1.22 times the sum of their covalent radii plus 0.1 Å, and hollows of different stacking aren't told apart.", "search": "The learned potential PET-MAD began 18 scans and 40 guesses with the bonds half made, and refined the lowest, which it also tried at 24 other places. Another learned potential climbed from 32 copies of the lowest tops. DFT tried 2 of the lowest paths, and a lower one may exist. Moves between sites and conformers are taken to be faster than the step. One calculator jumped between all these structures, which is the likely cause of any warning on its trajectory's energy.", "known_errors": ["Against 15 barriers of small molecules on Ru, Rh, Ir and NiAl, derived from measurements (three are those of functionals that match molecular beams, one of them RPBE), the mean absolute error was 0.41 eV (46% of the mean size) in rev-vdW-DF2, 0.50 (55%) in r²SCAN+rVV10, 0.35 (39%) in optB88-vdW and 0.16 (18%) in RPBE. On average rev-vdW-DF2 put the 7 from the gas 0.56 eV (77%) too low, the 5 splittings on the surface 0.29 eV (31%) too low and the 3 recombinations 0.28 eV (22%) too high. In rev-vdW-DF2, 29 differences between them of over 0.2 eV (0.87 on average) were 58% off, and 86% had the right sign. So rev-vdW-DF2 missed our pass mark (0.2 eV and 25%, with differences under 50% off and 85% right in sign). RPBE met it. Trends between faces are barely tested. No measured case had a halogen, a precursor or a large ligand, or was on Mo or a silicide.", "In all 26 whole reactions that were checked against tabulated enthalpies (of metal halides, carbonyls and RuO₄), all four methods put the way from the gaseous precursor to the film too far uphill, by a mean 1.6 to 1.9 eV a molecule (47% to 57% of the mean size). Their spread doesn't show this error, and how it's shared among the steps is unknown.", "A random 162 steps were searched again on PET-MAD alone, about three times as hard and from another seed. In rev-vdW-DF2 its top was over 0.1 eV lower (about 14% of a typical barrier) in 24, and that much higher in 11. Only 10 of the lower ones were converged saddles that lead to the products, and those were at most 0.5 eV lower.", "As a test of the program alone, VASP made r²SCAN+rVV10 single points on the same structures for 1099 steps of smaller fragments without spin. Its barriers differed from our DFT code's by a mean 0.004 eV (0.6% of their mean size), and by at most 0.03."], "outcome": "The top is a saddle that was converged on DFT's forces, with a negative curvature along its mode. DFT relaxations from its two sides gave the structures before and after it. Those could stop at 0.05 eV/Å, so either may be a shelf and no true minimum. It's the highest point of a path of several stages, not all of which DFT followed.", "top_above_the_reactants_eV": {"rev-vdW-DF2": 0.78, "r²SCAN+rVV10": 0.79, "optB88-vdW": 0.8, "RPBE": 0.56, "range": "0.24 eV, 33% of their mean size (0.02 eV without RPBE)"}, "reaction_energy_eV": {"rev-vdW-DF2": 0.37, "r²SCAN+rVV10": 0.48, "optB88-vdW": 0.36, "RPBE": -0.19, "range": "0.67 eV, 191% of their mean size (0.12 eV without RPBE)", "signs": "differ, but only by RPBE's"}, "rates": {"about": "By transition-state theory, at kT/h over the highest in free energy of the top and the two sides, with no tunnelling, diffusion or count of equivalent paths. Where two fragments meet, a constant is per site, and is to be multiplied by both coverages. The adsorbate's atoms vibrate harmonically on a rigid slab, with imaginary modes and those under 50 cm⁻¹ raised to that, which understates the entropy of what is loosely bound.", "°C": [200, 300, 400], "forward": {"rev-vdW-DF2_zero_point_change_to_the_top_eV": 0.01, "rev-vdW-DF2_prefactor_over_the_top_at_300_°C_per_s": "1.5e+13", "log10_rate_constant_per_s": {"rev-vdW-DF2": [4.7, 6.2, 7.3], "r²SCAN+rVV10": [4.6, 6.2, 7.2], "optB88-vdW": [4.5, 6.1, 7.2], "RPBE": [7.1, 8.2, 9.0], "range": [2.6, 2.1, 1.8], "range_without_RPBE": [0.2, 0.1, 0.1]}}, "backward": {"rev-vdW-DF2_zero_point_change_to_the_top_eV": -0.13, "rev-vdW-DF2_prefactor_over_the_top_at_300_°C_per_s": "1.5e+10", "log10_rate_constant_per_s": {"rev-vdW-DF2": [7.2, 7.7, 8.1], "r²SCAN+rVV10": [8.3, 8.6, 8.9], "optB88-vdW": [7.0, 7.5, 7.9], "RPBE": [3.7, 4.8, 5.6], "range": [4.6, 3.8, 3.3], "range_without_RPBE": [1.3, 1.1, 1.0]}}}, "in_rev-vdW-DF2": {"apart": {"Zr(C2H5)F3*": "Zr to 4 Al and 1 Zr; C to 1 Al; F to 1 Al (×3)", "H*": "H to 2 Al", "ZrF3*": "Zr to 5 Al; F to 1 Al (×2)", "C2H6*": "no bond to the slab"}, "along_the_path": {"before": {"eV_against_the_top_on_the_structures_mesh": -0.6, "parting_Zr1–C2_Å": 2.23, "forming_C2–H12_Å": 2.39, "bonded": "Zr to 4 Al and 1 Zr; F to 1 Al (×3); H to 1 Al"}, "top": {"eV_against_the_top_on_the_structures_mesh": 0.0, "parting_Zr1–C2_Å": 2.39, "forming_C2–H12_Å": 1.47, "bonded": "Zr to 4 Al and 1 Zr; F to 1 Al (×3)"}, "after": {"eV_against_the_top_on_the_structures_mesh": -0.44, "parting_Zr1–C2_Å": 3.05, "forming_C2–H12_Å": 1.12, "bonded": "Zr to 4 Al and 1 Zr; F to 1 Al (×3)"}}, "at_the_top": {"bonds_to_the_slab_Å": {"Zr1–Al(s)": [2.86, 3.02, 3.05, 3.2], "Zr1–Zr(s)": [3.07], "F9–Al(s)": [1.9], "F10–Al(s)": [1.92], "F11–Al(s)": [1.86]}, "own_bonds_Å": {"Zr1–C2": 2.39, "Zr1–C5": 2.86, "C2–C5": 1.53, "Zr1–F9": 2.13, "Zr1–F10": 2.12, "Zr1–F11": 2.19, "Zr1–H12": 1.98}, "bader_charge_e": -1.46, "bader_charges_e": {"Zr1": 1.7, "C2": -0.25, "C5": -0.0, "F9": -0.87, "F10": -0.86, "F11": -0.88}, "work_function_eV": {"clean": 4.21, "with_it": 3.78}, "d_band_centre_of_the_bonded_atoms_when_clean_eV": 1.24, "largest_move_of_a_slab_atom_Å": 0.18, "wavenumbers_cm-1": "981i 65 80 97 111 123 143 150 158 184 200 207 263 292 318 349 380 397 411 630 782 937 970 1017 1150 1205 1368 1398 1426 1456 1589 2864 2934 2941 3002 3018", "structure_Å": "Zr1 0.00 0.00 1.52; C2 -0.33 -1.52 3.35; H3 -0.02 -2.52 3.66; H4 -1.43 -1.53 3.27; C5 0.19 -0.47 4.33; H6 -0.08 0.57 4.06; H7 -0.25 -0.61 5.34; H8 1.28 -0.51 4.43; F9 -2.09 0.36 1.65; F10 2.08 0.06 1.89; F11 -0.01 2.19 1.60; H12 0.18 -1.90 2.02; Zr(s) 0.20 0.11 -1.54; Al(s) 2.63 -0.31 0.09; Al(s) 0.68 -2.38 0.08; Al(s) -2.44 0.61 -0.19; Al(s) -0.30 2.71 -0.16"}}, "run_times": ["a search for a fragment's poses with the learned potential PET-MAD (95 atoms): 866 s on 16 vCPUs (AMD EPYC).", "a search for a step's saddles with the learned potential PET-MAD (96 atoms): 1,901 s on 16 vCPUs (AMD EPYC).", "rev-vdW-DF2 search for a saddle and its ends in our DFT code, with the learned potential PET-MAD choosing the steps, 2 runs (96 atoms): 1,307 to 7,154 s each on 16 vCPUs (Intel Xeon).", "rev-vdW-DF2 relaxation of a slab in our DFT code (84 atoms): 34 s on 16 vCPUs (Intel Xeon).", "rev-vdW-DF2 single point on a slab in our DFT code, with a search for lower electronic states, 3 runs (84 to 96 atoms): 20 to 399 s each on 16 vCPUs (AMD EPYC, Intel Xeon).", "r²SCAN+rVV10 single point on a slab in our DFT code, with a search for lower electronic states, 2 runs (84 to 96 atoms): 112 to 200 s each on 16 vCPUs (AMD EPYC, Intel Xeon).", "optB88-vdW single point on a slab in our DFT code, with a search for lower electronic states, 2 runs (84 to 96 atoms): 48 to 71 s each on 16 vCPUs (AMD EPYC).", "RPBE single point on a slab in our DFT code, with a search for lower electronic states, 2 runs (84 to 96 atoms): 30 to 54 s each on 16 vCPUs (AMD EPYC, Intel Xeon).", "searches for saddles and their ends with a learned potential, and not DFT (96 atoms): 8 s on one shared H100.", "rev-vdW-DF2 force constants of an adsorbate by finite differences in our DFT code, 2 runs (96 atoms): 588 to 1,159 s each on 16 vCPUs (AMD EPYC, Intel Xeon)."]}